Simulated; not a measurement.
{"material": "amorphous SiO₂/largely crystalline HfO₂ with an oxide layer of 50% Ra and 50% Yb", "family": "dipole layers between amorphous silica and largely crystalline hafnia", "design": {"dopant": "Yb", "codopant": "Ra", "share": 50}, "added_cations_1e14_per_cm2": {"Ra": 3.63, "Yb": 3.63}, "method": "Learned potentials made this structure. NEP89 quenched the two films, and PET-MAD relaxed them, and then, with every mass set to 25 u, melted the middle of the stack at 5000 K, held it at 3200 K for 4.5 ps, cooled it to 1400 K in 9 ps and then to 100 K, and relaxed it. r²SCAN in VASP at 420 eV (PAW, Γ point, dipole correction) then relaxed it for up to 12 steps, towards 0.12 eV/Å. Atoms tagged 0 stayed where the potentials put them, and those tagged 2 moved as one body. A threshold shift is the vacuum step of a blank, which is the same stack with a layer of HfO₂, less this stack's. The learned potential is poor for open 4f shells, so it melted Lu in place of Yb, and only the DFT relaxation tells the two apart. There Yb is trivalent, with its 4f electrons held in the core, so their levels are left out of the gap. Our DFT code has no PAW file of Eu, Gd or Yb with 4f in the core, so VASP calculated these cells. The undoped ones are our DFT code's.", "check_against_measurements": "This method missed its check: for six elements, differences between mean shifts were 0.32 V off, where 0.25 was allowed and predicting no change gives 0.44. That supports a large change's direction, and not its size. The other quantities are unchecked. No measured shift was compared for Ra. No measured shift was compared for Yb.", "limits": "There is no silicon channel, gate metal or fixed charge, and the layer was put at the interface by hand. The potentials have no explicit long-range electrostatics. PET-MAD's energies favour large dipoles more than r²SCAN's do, so it probably exaggerates differences between layers. The slab's free faces can set its gap. The melt's height is fixed by an assumed volume for each oxide, which the added thickness mostly repeats.", "note": "This is one small glass. Its step scatters from glass to glass by 0.6 to 1.2 V, depending on the layer, so only the mean of many is a prediction. A state's shares are of its weight inside VASP's PAW spheres, and another division would give other shares.", "zero_of_the_shifts": "The blank only adds HfO₂ to HfO₂, which should shift nothing, yet its vacuum step lies 0.26 ± 0.05 V from that of the stack with no layer, for an unknown cause. So the zero of these shifts is unsure by about that much, and those from the blank were mostly more negative than the measured ones.", "threshold_shift_of_all_cells_V": {"mean": -0.791, "standard_error": 0.085, "cells": 128, "mean_from_the_stack_with_no_layer": -0.526}, "r2SCAN": {"vacuum_step_hafnia_less_silica_eV": 2.139, "slab_gap_eV": 2.401, "highest_filled_state_shares": {"Si": 0.0, "O": 0.92, "Hf": 0.08, "Ra": 0.0, "Yb": 0.0}, "lowest_empty_state_shares": {"Si": 0.33, "O": 0.56, "Hf": 0.0, "Ra": 0.01, "Yb": 0.11}, "threshold_shift_V": -2.536, "largest_force_left_eV_per_angstrom": 0.234, "dopants": {"Ra": {"effective_coordination_number": 7.11, "oxygen_bond_angstrom": 2.886, "share_of_its_oxygens_on_Si": 0.59, "share_of_its_oxygens_on_Hf": 0.63}, "Yb": {"effective_coordination_number": 4.69, "oxygen_bond_angstrom": 2.138, "share_of_its_oxygens_on_Si": 0.56, "share_of_its_oxygens_on_Hf": 0.5}}, "Si_O_Si_bridges": 40, "oxygens_on_one_Si": 15, "O_O_bonds": 0}, "structure_from_the_learned_potentials": {"cell_angstrom": [10.5, 10.5, 31.0], "elements": "Si O O Si Si Si Si O O Si Si O Si O O O O O O Si O O Si O O O O Si O Si O Si O O O O O O Si O O O Si O Si O Si Si O Si O Si Si O O Si O O O O O O O Si O Si O O O O O O O O O O Hf O O O O O O Hf Hf O Hf Hf Hf Hf O Hf O O Hf Hf Hf O O O O O O Hf Hf O O O O O O O Hf O O Hf O O O O O Hf O Hf O O O O O O O Hf O Hf O Hf Hf O O O Hf O Hf Hf Ra O O Yb Yb Yb O O Ra Ra O O Ra O O O O Yb", "tags": "111001111100101010001101100110101000101010111000011100101001101101110101111211211211111112111211211121221121112122111221211122121221121121112211111111111111111111", "positions_angstrom": [[1.39, 10.156, 13.129], [3.363, 3.015, 11.126], [3.776, 7.813, 11.341], [3.596, 3.694, 6.835], [5.059, 10.08, 8.655], [8.876, 4.428, 11.977], [2.264, 7.228, 11.38], [1.226, 8.166, 10.541], [10.479, 4.242, 11.63], [9.556, 0.659, 16.004], [6.963, 6.134, 8.423], [6.933, 4.547, 8.713], [10.42, 9.076, 10.844], [4.485, 0.013, 5.445], [1.556, 4.471, 14.176], [4.47, 0.942, 7.959], [2.674, 10.009, 12.126], [0.477, 1.61, 8.102], [4.698, 9.013, 7.507], [1.615, 8.083, 7.294], [7.253, 4.358, 15.853], [10.27, 5.814, 9.55], [4.222, 6.594, 6.788], [8.369, 3.944, 13.421], [8.062, 3.457, 10.942], [10.227, 4.294, 7.444], [6.672, 10.283, 8.822], [4.116, 9.431, 11.583], [1.765, 7.114, 12.909], [5.058, 1.201, 6.442], [5.942, 5.114, 13.684], [3.952, 9.093, 6.044], [0.04, 9.585, 12.387], [4.401, 7.62, 5.507], [2.312, 8.982, 6.085], [0.42, 6.954, 7.222], [0.665, 0.764, 16.161], [8.428, 6.353, 7.72], [4.23, 3.128, 9.849], [5.656, 6.439, 7.53], [1.209, 1.203, 13.406], [4.059, 3.789, 8.383], [2.473, 7.638, 14.263], [5.75, 2.662, 10.056], [7.214, 3.25, 9.603], [4.502, 2.638, 5.991], [7.608, 0.792, 7.923], [0.862, 3.185, 7.919], [8.03, 2.126, 8.794], [7.86, 7.308, 11.103], [8.84, 2.046, 15.651], [0.814, 4.883, 10.377], [9.959, 5.845, 7.961], [2.048, 3.235, 6.819], [9.071, 8.256, 10.599], [10.395, 0.1, 8.356], [6.92, 6.968, 9.805], [1.39, 3.783, 9.346], [3.802, 5.15, 6.187], [4.327, 9.943, 10.049], [5.266, 9.94, 12.544], [8.996, 0.065, 7.494], [3.023, 2.367, 15.357], [6.922, 3.986, 14.274], [0.916, 9.347, 8.095], [1.205, 5.19, 15.557], [8.484, 5.941, 11.699], [7.085, 8.034, 12.272], [6.688, 1.162, 6.607], [2.125, 5.72, 10.808], [2.917, 7.122, 7.703], [2.139, 6.651, 15.53], [1.033, 8.062, 21.224], [9.327, 2.614, 20.673], [1.264, 0.808, 21.431], [6.768, 0.299, 25.555], [8.132, 4.154, 19.837], [3.038, 2.282, 18.931], [8.698, 6.076, 23.915], [1.695, 6.177, 18.962], [7.305, 7.305, 15.523], [9.962, 4.035, 23.174], [9.803, 5.267, 20.636], [9.611, 1.199, 19.172], [8.257, 8.009, 19.83], [3.694, 5.349, 20.725], [2.582, 0.467, 19.909], [5.534, 6.262, 20.823], [0.219, 2.428, 22.22], [5.296, 5.876, 24.425], [9.009, 0.166, 17.508], [5.574, 2.398, 22.693], [6.631, 8.357, 21.397], [3.608, 9.467, 24.383], [6.567, 10.394, 20.742], [10.345, 5.978, 22.532], [7.635, 7.654, 23.209], [7.368, 6.252, 19.793], [8.615, 10.177, 20.454], [0.751, 0.083, 19.071], [6.68, 4.877, 25.399], [4.654, 7.291, 19.264], [0.4, 7.577, 23.679], [5.528, 9.918, 24.365], [2.643, 7.272, 20.428], [9.235, 4.725, 18.282], [7.442, 2.742, 23.465], [6.334, 6.048, 22.668], [4.081, 2.642, 21.317], [3.784, 7.514, 22.123], [2.02, 2.539, 23.3], [9.112, 7.649, 21.721], [2.772, 0.611, 23.127], [6.094, 7.946, 24.535], [6.452, 0.48, 16.412], [4.685, 9.182, 18.362], [2.855, 8.981, 19.327], [6.414, 0.331, 22.748], [4.654, 4.163, 23.402], [7.84, 2.475, 18.537], [3.542, 6.607, 24.927], [2.917, 4.126, 22.209], [6.341, 2.479, 14.408], [2.055, 1.953, 17.078], [8.577, 9.333, 23.826], [9.921, 0.867, 23.27], [5.037, 0.459, 19.393], [8.933, 2.463, 25.504], [8.917, 7.769, 17.946], [1.869, 5.702, 22.892], [4.488, 1.353, 23.951], [0.636, 4.492, 19.147], [5.158, 8.547, 16.631], [8.21, 0.992, 24.386], [1.377, 3.677, 20.897], [10.314, 9.31, 22.537], [8.334, 4.118, 24.6], [0.413, 2.577, 18.338], [3.717, 10.455, 21.55], [6.036, 4.321, 20.065], [2.492, 7.735, 23.683], [1.487, 9.666, 23.431], [7.048, 2.336, 16.646], [5.059, 2.559, 19.462], [4.308, 5.493, 17.109], [8.968, 9.936, 15.104], [6.743, 9.124, 18.913], [7.482, 9.107, 16.713], [6.05, 7.184, 13.872], [8.54, 5.946, 16.651], [5.324, 3.074, 17.533], [4.047, 7.778, 14.197], [0.957, 8.666, 17.34], [7.798, 0.534, 12.908], [10.251, 5.82, 15.63], [10.193, 10.442, 9.968], [4.35, 0.126, 15.045], [3.127, 0.162, 17.419], [1.768, 9.158, 14.425], [1.698, 4.348, 16.885], [6.522, 1.927, 20.861], [2.448, 2.862, 13.401]]}, "structure_after_r2SCAN": {"cell_angstrom": [10.5, 10.5, 31.0], "elements": "Si O O Si Si Si Si O O Si Si O Si O O O O O O Si O O Si O O O O Si O Si O Si O O O O O O Si O O O Si O Si O Si Si O Si O Si Si O O Si O O O O O O O Si O Si O O O O O O O O O O Hf O O O O O O Hf Hf O Hf Hf Hf Hf O Hf O O Hf Hf Hf O O O O O O Hf Hf O O O O O O O Hf O O Hf O O O O O Hf O Hf O O O O O O O Hf O Hf O Hf Hf O O O Hf O Hf Hf Ra O O Yb Yb Yb O O Ra Ra O O Ra O O O O Yb", "tags": "111001111100101010001101100110101000101010111000011100101001101101110101111211211211111112111211211121221121112122111221211122121221121121112211111111111111111111", "positions_angstrom": [[1.306, 10.26, 13.058], [3.333, 3.122, 11.128], [3.775, 7.846, 11.326], [3.596, 3.694, 6.835], [5.059, 10.08, 8.655], [8.89, 4.552, 11.954], [2.261, 7.275, 11.386], [1.259, 8.2, 10.496], [10.508, 4.268, 11.648], [9.392, 1.091, 16.044], [6.963, 6.134, 8.423], [6.933, 4.547, 8.713], [10.426, 9.092, 10.789], [4.485, 0.013, 5.445], [1.057, 4.74, 14.29], [4.47, 0.942, 7.959], [2.644, 10.091, 12.1], [0.477, 1.61, 8.102], [4.698, 9.013, 7.507], [1.615, 8.083, 7.294], [7.143, 4.81, 15.792], [10.309, 5.809, 9.533], [4.222, 6.594, 6.788], [8.343, 4.174, 13.4], [8.118, 3.516, 10.929], [10.227, 4.294, 7.444], [6.672, 10.283, 8.822], [4.084, 9.463, 11.604], [1.753, 7.217, 12.91], [5.058, 1.201, 6.442], [6.069, 5.612, 13.476], [3.952, 9.093, 6.044], [-0.003, 9.571, 12.335], [4.401, 7.62, 5.507], [2.312, 8.982, 6.085], [0.42, 6.954, 7.222], [0.491, 1.244, 16.15], [8.428, 6.353, 7.72], [4.235, 3.181, 9.879], [5.656, 6.439, 7.53], [1.042, 1.309, 13.258], [4.059, 3.789, 8.383], [2.414, 7.834, 14.262], [5.756, 2.713, 10.072], [7.236, 3.265, 9.621], [4.502, 2.638, 5.991], [7.608, 0.792, 7.923], [0.862, 3.185, 7.919], [8.03, 2.126, 8.794], [7.929, 7.423, 11.003], [8.637, 2.421, 15.565], [0.843, 4.896, 10.379], [9.959, 5.845, 7.961], [2.048, 3.235, 6.819], [9.149, 8.251, 10.323], [10.395, 0.1, 8.356], [6.905, 7.006, 9.775], [1.39, 3.783, 9.346], [3.802, 5.15, 6.187], [4.343, 9.975, 10.063], [5.246, 9.849, 12.607], [8.996, 0.065, 7.494], [2.719, 2.728, 15.274], [6.861, 4.426, 14.204], [0.916, 9.347, 8.095], [1.013, 5.552, 15.665], [8.57, 6.047, 11.563], [7.292, 8.265, 12.153], [6.688, 1.162, 6.607], [2.133, 5.75, 10.835], [2.917, 7.122, 7.703], [2.071, 6.883, 15.533], [0.818, 8.587, 21.227], [9.11, 3.141, 20.622], [0.973, 1.359, 21.358], [6.502, 0.837, 25.508], [7.859, 4.626, 19.825], [2.802, 2.728, 18.933], [8.432, 6.613, 23.867], [1.402, 6.661, 18.958], [7.162, 7.836, 15.458], [9.696, 4.573, 23.126], [9.522, 5.766, 20.63], [9.422, 1.698, 19.162], [7.989, 8.511, 19.832], [3.436, 5.858, 20.694], [2.309, 0.921, 19.878], [5.266, 6.759, 20.785], [-0.035, 2.962, 22.203], [5.03, 6.413, 24.377], [8.79, 0.668, 17.529], [5.306, 2.942, 22.667], [6.413, 8.92, 21.369], [3.342, 10.004, 24.335], [6.393, 10.952, 20.715], [10.08, 6.514, 22.509], [7.369, 8.191, 23.161], [7.124, 6.758, 19.818], [8.428, 10.696, 20.458], [0.547, 0.581, 18.967], [6.414, 5.414, 25.351], [4.419, 7.824, 19.273], [0.134, 8.114, 23.631], [5.262, 10.456, 24.317], [2.385, 7.767, 20.388], [8.952, 5.198, 18.285], [7.176, 3.28, 23.418], [6.07, 6.592, 22.62], [3.844, 3.181, 21.296], [3.529, 8.013, 22.083], [1.754, 3.076, 23.252], [8.867, 8.174, 21.697], [2.506, 1.148, 23.08], [5.828, 8.484, 24.487], [6.304, 0.959, 16.277], [4.441, 9.72, 18.362], [2.602, 9.459, 19.289], [6.148, 0.869, 22.7], [4.388, 4.7, 23.354], [7.629, 2.943, 18.492], [3.276, 7.145, 24.879], [2.654, 4.664, 22.18], [6.175, 2.968, 14.345], [1.855, 2.407, 17.087], [8.311, 9.87, 23.778], [9.655, 1.405, 23.222], [4.822, 0.97, 19.409], [8.667, 3.0, 25.457], [8.644, 8.259, 17.953], [1.603, 6.239, 22.845], [4.222, 1.891, 23.904], [0.356, 4.978, 19.167], [4.989, 9.032, 16.67], [7.944, 1.529, 24.338], [1.127, 4.212, 20.881], [10.048, 9.837, 22.519], [8.068, 4.656, 24.552], [0.18, 3.072, 18.314], [3.416, 10.959, 21.523], [5.75, 4.842, 19.936], [2.226, 8.272, 23.635], [1.221, 10.203, 23.383], [6.838, 2.803, 16.62], [4.794, 3.048, 19.436], [4.228, 6.046, 17.137], [8.898, 10.296, 15.188], [6.523, 9.67, 18.908], [7.253, 9.597, 16.737], [6.017, 7.704, 13.744], [8.326, 6.463, 16.679], [5.119, 3.503, 17.483], [3.975, 7.985, 14.215], [0.696, 9.072, 17.25], [7.782, 0.984, 13.16], [10.166, 6.365, 15.902], [10.244, 10.494, 9.961], [4.159, 0.515, 14.962], [2.987, 0.636, 17.407], [1.67, 9.332, 14.398], [1.585, 4.696, 16.937], [6.3, 2.496, 20.83], [2.0, 3.173, 13.432]]}, "run_times": ["melt and quench of 2 cells with the learned potential PET-MAD, 64 runs (162 atoms): 2,057 to 6,083 s each on 4 vCPUs (AMD EPYC, Intel Xeon).", "r²SCAN relaxation in VASP, 128 runs (162 atoms): 1,213 to 7,098 s each on 16 vCPUs (AMD EPYC, Intel Xeon).", "HSE06 single point in VASP, 4 runs (162 atoms): 1,849 to 2,240 s each on 16 vCPUs (AMD EPYC, Intel Xeon)."]}